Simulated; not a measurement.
{"formula": "W2SeS3", "space_group": "Pm", "property": "lattice thermal conductivity", "of": {"temperature_K": 300}, "method": {"name": "the phonons' Boltzmann equation with three-phonon, four-phonon and isotope scattering, and wave-like tunnelling between branches, on forces from r²SCAN+rVV10", "program": "The DFT code, phono3py 4.13 and FourPhonon 1.3, with our own scripts for the force constants", "known_error": "In our test of r²SCAN+rVV10 near 300 K on 14 crystals of layers or chains, and none of molecules, it was typically a factor of 1.4 from the measured value, and mostly too high."}, "notes": ["Se and S are ordered here on sites with like surroundings, over which a real sample may mix them at random. The conductivity is the ordered model's. Scattering by disorder is left out, so the disordered alloy's may be several times lower, above all where it mixes unlike masses.", "The conductivity is a mean over directions, for the perfect lattice as it is at 0 K, whether or not that survives to this temperature.", "The force constants were fitted to the forces in 244 randomly displaced supercells, with Born charges found by perturbation theory with r²SCAN.", "Across weak bonds the value is the least sure: in three layered crystals, other random supercells moved it by 11 to 24%, and the ratio of the best direction to the worst by up to 37%.", "The strongest bonds set the cubic forces' share, which says little of a loosely held atom.", "The carriers' medians are weighted by the heat that each mode carries, and that of the free path needn't be the product of the other two. These medians follow whichever modes still carry the heat, so more scattering can raise them.", "The carriers' speed along a direction is only its part that way, and the figures that name no direction are of the mean.", "Branches are counted from the lowest at each wavevector.", "The phonons' mesh has 2,079 wavevectors, and a listed mode's share of the heat is that of all its equivalent wavevectors together. The modes nearest Γ also stand for the longer waves that the mesh misses, so their shares, and those of the lowest frequencies, depend on the mesh.", "The grains' walls are taken to scatter every phonon.", "Wavevectors q are in the reciprocal axes of the conventional cell.", "The values leave out spin–orbit coupling.", "The remaining notes are on the crystal's structure and ground state.", "The gap in r²SCAN+rVV10 is typically 20 to 30% too narrow, by our tests.", "With spin–orbit coupling a gap in r²SCAN+rVV10 is usually too narrow, so it needn't be nearer the real one than the gap without."], "caution": "The crystal's structure or ground state is in some doubt; see the notes after the results.", "values": {"conductivity_W_per_m_K": 61, "conductivity_by_axis_W_per_m_K": {"a": 85, "b": 96, "c": 24}, "principal_conductivities_W_per_m_K": [2.5, 85, 96], "isotopically_pure_conductivity_W_per_m_K": 66, "conductivity_in_100_nm_grains_W_per_m_K": 20, "lattice_thermal_diffusivity_mm2_per_s": 32, "isochoric_heat_capacity_MJ_per_m3_K": 1.91, "heat_carriers": {"median_free_path_nm": 220, "median_speed_km_per_s": 3.0, "median_lifetime_ps": 56, "percent_of_heat_capacity_that_carries_half_the_heat": 3.7}, "heat_carriers_along_the_best_direction": {"median_speed_km_per_s": 2.6, "median_lifetime_ps": 55, "percent_of_heat_capacity_that_carries_half_the_heat": 2.7}, "heat_carriers_along_the_worst_direction": {"median_speed_km_per_s": 1.2, "median_lifetime_ps": 120, "percent_of_heat_capacity_that_carries_half_the_heat": 0.13}, "frequency_below_which_heat_is_carried_cm-1": {"50%": 77, "90%": 124}, "percent_of_heat_by_frequency_cm-1": {"0 to 40": 15, "40 to 60": 17, "60 to 80": 21, "80 to 100": 20, "100 to 120": 15, "120 to 140": 8, "over 140": 4}, "percent_of_heat_by_branch": {"1": 28, "2": 26, "3": 34, "4": 4, "5": 4, "6": 2, "7 to 18": 1}, "modes_that_carry_the_most_heat": [{"branch": 3, "at": "q = (0, 1/21, 1/9)", "equivalent_wavevectors": 4, "frequency_cm-1": 28, "speed_km_per_s": 5.1, "lifetime_ps": 180, "percent_of_heat": 1.1}, {"branch": 3, "at": "q = (1/11, 1/21, 2/99)", "equivalent_wavevectors": 4, "frequency_cm-1": 40, "speed_km_per_s": 5.2, "lifetime_ps": 130, "percent_of_heat": 0.8}, {"branch": 3, "at": "q = (0, 1/21, 0)", "equivalent_wavevectors": 2, "frequency_cm-1": 27, "speed_km_per_s": 5.4, "lifetime_ps": 220, "percent_of_heat": 0.8}, {"branch": 3, "at": "q = (1/11, 0, −1/11)", "equivalent_wavevectors": 2, "frequency_cm-1": 30, "speed_km_per_s": 5.4, "lifetime_ps": 190, "percent_of_heat": 0.8}, {"branch": 3, "at": "q = (1/11, 1/21, −1/11)", "equivalent_wavevectors": 4, "frequency_cm-1": 40, "speed_km_per_s": 5.3, "lifetime_ps": 120, "percent_of_heat": 0.8}, {"branch": 3, "at": "q = (1/11, 0, 2/99)", "equivalent_wavevectors": 2, "frequency_cm-1": 31, "speed_km_per_s": 5.3, "lifetime_ps": 160, "percent_of_heat": 0.7}, {"branch": 3, "at": "q = (1/11, 1/21, 13/99)", "equivalent_wavevectors": 4, "frequency_cm-1": 42, "speed_km_per_s": 4.9, "lifetime_ps": 120, "percent_of_heat": 0.5}, {"branch": 3, "at": "q = (1/11, 0, −20/99)", "equivalent_wavevectors": 2, "frequency_cm-1": 31, "speed_km_per_s": 5.0, "lifetime_ps": 180, "percent_of_heat": 0.5}], "heat_capacity_weighted_anharmonic_linewidth_percent_of_frequency": 0.17, "cubic_forces_at_classical_thermal_displacements_percent_of_harmonic": 12, "four_phonon_percent_of_heat_carrying_phonons_scattering": 2, "tunnelling_percent_of_conductivity": 0}, "structure": {"cell": {"a": 5.544, "b": 3.204, "c": 7.343, "beta": 120.31}, "sites": [["W", "1a", 0, 0, 0], ["W", "1b", 0.4943, 0.5, 0.9994], ["Se", "1a", 0.8442, 0, 0.2696], ["S", "1a", 0.5032, 0, 0.758], ["S", "1b", -0.0016, 0.5, 0.7539], ["S", "1b", 0.3274, 0.5, 0.2443]], "relaxed_in": "r²SCAN+rVV10", "starting_structure": "a calculated one from the Open Quantum Materials Database"}, "ground_state": {"method": "r²SCAN+rVV10", "program": "dft", "energy_above_hull_meV_per_atom": 3, "magnetic_order": "none"}, "notes_on_the_results": {"notes": ["The direction of the lowest principal value lies along the normal to a and b.", "The conductivity would be 3% higher without four-phonon scattering, and 22% lower in the relaxation-time approximation.", "Our own correction for the longest sound waves, which phono3py's mesh samples poorly, gives 4% of the conductivity.", "A separate calculation of its harmonic spectrum, by frozen waves, found no imaginary mode at its own wavevectors.", "The remaining notes are on the crystal's structure and ground state.", "The crystal's relaxation moved far from the starting structure."]}, "run_times": {"this_property": ["Drawing of randomly displaced supercells: 1 s on 4 vCPUs (Intel Xeon).", "r²SCAN+rVV10 single point, 128 runs: from 11 s (18 atoms, 18 k-points) to 22 s (30 atoms, 10 k-points) on 4 vCPUs (AMD EPYC), summing to 31 min.", "r²SCAN+rVV10 single point, 120 runs: from 5 s to 42 s (both of those: 24 atoms, 18 k-points) on 16 vCPUs, summing to 18 min.", "r²SCAN DFPT permittivity and Born charges with their ground state (6 atoms, 140 k-points, further k-points of its own for the field's response): 21 s on 16 vCPUs (AMD EPYC).", "phono3py and FourPhonon, phonon Boltzmann transport with three-phonon scattering and randomly sampled four-phonon processes, after a fit of force constants to given forces (6 atoms, 2,079 three-phonon q-points): 5.1 min on 16 vCPUs (Intel Xeon).", "Together these used 8.4 vCPU-hours."]}}